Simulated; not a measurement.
{"material": "Cu₃Sn with Ga on 2 of 10 Sn sites", "family": "alloyed compounds of solder joints and wire bonds", "design": {"compound": "Cu3Sn", "pad_additive": "none", "pad_percent": 50, "solder_additive": "Ga", "solder_percent": 20}, "formula": "Cu15Sn4Ga", "started_from": "a measured structure of the plain compound (Müller and Lidin, Acta Crystallographica B, 2014; Crystallography Open Database 2310774)", "space_group_of_that_start": "Cmcm", "method": "r²SCAN, at 0 K, with the cell and atoms relaxed and without spin–orbit coupling", "check_against_measurements": {"summary": "For plain compounds the change of volume passed its check against diffraction, where differences between two missed by 1.6 percentage points (root mean square, 106 crystals), or 2.1 for those of Fe and Co (19). So did an additive's effect on it in alloys without Fe or Co, missing by 0.8 in 10 series. The heat was compared with calorimetry on 52 crystals, and on 11 additions, whose effects it missed by 3.7 kJ for each mole of atoms, against a bar of 2.5, and the energy above rivals is unchecked.", "properties": {"change of volume": {"bar": "missed, with an error in an additive's effect of 1.01 percentage points in alloys with Fe or Co, the only ones that missed, against a bar of 1 and 1.7 for predicting no change", "least_change_taken_as_resolved": "2.2 percentage points"}, "heat of reaction": {"bar": "missed, with an error in a change of 11 kJ for each mole of atoms, against a bar of 8 and 27 for predicting no change", "least_change_taken_as_resolved": "11.1 kJ/mol of atoms"}}}, "warnings": "The compound is in the lowest of the ordered structures that were tried, which isn't always the one that is known, and it may form only when hot or under pressure. Most measured compounds of Cu, Ni, Fe and Co give out more heat than is calculated, so a positive heat needn't mean that one doesn't form. The rivals are the elements and a list of binary compounds, calculated in the same way, with no solid solutions or ternary compounds. Phonons aren't tested.", "volume_change_on_forming_from_the_solid_elements_percent": -9.25, "heat_of_formation_kJ_per_mole_of_atoms": -1.92, "energy_above_its_rivals_kJ_per_mole_of_atoms": 1.93, "rivals_lowest_mixture_by_shares_of_the_atoms": {"Cu": 0.438, "Cu9Ga4": 0.162, "CuSn": 0.4}, "largest_move_of_an_atom_on_relaxing_angstrom": 0.22, "largest_strain_of_the_cells_shape_percent": 0.9, "passes_the_test_of_stability": true, "test_of_stability": "On relaxing, no atom moves by over 0.6 Å and the cell's shape strains by at most 12%. The crystal also lies at most 5 kJ for each mole of atoms above its rivals, or, if the compound without additives already lies above its own rivals, at most 5 kJ more than that.", "volume_cubic_angstrom_per_atom": 13.66, "density_g_per_cm3": 9.103, "structure_before_relaxing": {"cell_angstrom": [[4.2681, 0.0, 0.0], [0.0, 2.7187, 23.537], [0.0, -2.7187, 23.537]], "symbols": ["Cu", "Cu", "Cu", "Cu", "Cu", "Cu", "Cu", "Cu", "Cu", "Cu", "Cu", "Cu", "Cu", "Cu", "Cu", "Cu", "Cu", "Cu", "Cu", "Cu", "Cu", "Cu", "Cu", "Cu", "Cu", "Cu", "Cu", "Cu", "Cu", "Cu", "Sn", "Sn", "Ga", "Sn", "Sn", "Sn", "Sn", "Ga", "Sn", "Sn"], "fractional_positions": [[0.0, 0.9691, 0.9691], [0.5, 0.0309, 0.0309], [0.0, 0.8696, 0.8696], [0.5, 0.1304, 0.1304], [0.0, 0.7692, 0.7692], [0.5, 0.2308, 0.2308], [0.0, 0.6692, 0.6692], [0.5, 0.3308, 0.3308], [0.0, 0.5686, 0.5686], [0.5, 0.4314, 0.4314], [0.0, 0.7775, 0.2545], [0.5, 0.2225, 0.7455], [0.5, 0.7455, 0.2225], [0.0, 0.2545, 0.7775], [0.0, 0.1693, 0.6625], [0.5, 0.8307, 0.3375], [0.5, 0.3375, 0.8307], [0.0, 0.6625, 0.1693], [0.0, 0.0683, 0.5631], [0.5, 0.9317, 0.4369], [0.5, 0.4369, 0.9317], [0.0, 0.5631, 0.0683], [0.0, 0.968, 0.464], [0.5, 0.032, 0.536], [0.5, 0.536, 0.032], [0.0, 0.464, 0.968], [0.0, 0.8673, 0.3651], [0.5, 0.1327, 0.6349], [0.5, 0.6349, 0.1327], [0.0, 0.3651, 0.8673], [0.0, 0.4662, 0.4662], [0.5, 0.5338, 0.5338], [0.0, 0.3662, 0.3662], [0.5, 0.6338, 0.6338], [0.0, 0.2661, 0.2661], [0.5, 0.7339, 0.7339], [0.0, 0.1663, 0.1663], [0.5, 0.8337, 0.8337], [0.0, 0.0668, 0.0668], [0.5, 0.9332, 0.9332]]}, "structure_after_relaxing": {"cell_angstrom": [[4.2616, -0.0, 0.0], [0.0, 2.6997, 23.7462], [0.0, -2.6997, 23.7462]], "symbols": ["Cu", "Cu", "Cu", "Cu", "Cu", "Cu", "Cu", "Cu", "Cu", "Cu", "Cu", "Cu", "Cu", "Cu", "Cu", "Cu", "Cu", "Cu", "Cu", "Cu", "Cu", "Cu", "Cu", "Cu", "Cu", "Cu", "Cu", "Cu", "Cu", "Cu", "Sn", "Sn", "Ga", "Sn", "Sn", "Sn", "Sn", "Ga", "Sn", "Sn"], "fractional_positions": [[0.0, 0.96697, 0.96697], [0.5, 0.02817, 0.02817], [0.0, 0.86657, 0.86657], [0.5, 0.13005, 0.13005], [0.0, 0.77381, 0.77381], [0.5, 0.23276, 0.23276], [0.0, 0.67205, 0.67205], [0.5, 0.33383, 0.33383], [0.0, 0.56915, 0.56915], [0.5, 0.42705, 0.42705], [0.0, 0.77502, 0.25207], [0.5, 0.21993, 0.74374], [0.5, 0.74374, 0.21993], [0.0, 0.25207, 0.77502], [-0.0, 0.17007, 0.65303], [0.5, 0.82898, 0.3395], [0.5, 0.3395, 0.82898], [0.0, 0.65303, 0.17007], [-0.0, 0.06627, 0.57381], [0.5, 0.93384, 0.43921], [0.5, 0.43921, 0.93384], [0.0, 0.57381, 0.06627], [0.0, 0.97263, 0.46322], [0.5, 0.03232, 0.54491], [0.5, 0.54491, 0.03232], [-0.0, 0.46322, 0.97263], [0.0, 0.86796, 0.36315], [0.5, 0.13476, 0.6255], [0.5, 0.6255, 0.13476], [-0.0, 0.36315, 0.86796], [0.0, 0.4631, 0.4631], [0.5, 0.5329, 0.5329], [0.0, 0.36527, 0.36527], [0.5, 0.63544, 0.63544], [0.0, 0.26961, 0.26961], [0.5, 0.73716, 0.73716], [0.0, 0.16674, 0.16674], [0.5, 0.83466, 0.83466], [0.0, 0.06503, 0.06503], [0.5, 0.92978, 0.92978]]}, "additives_sites": "One ordered arrangement, the lowest that the learned potential PET-MAD found on relaxing candidates. It also gave the starting volume.", "unused_percentage": "Where the design's additive is \"none\", nothing is added, and the percentage beside it has no effect.", "run_times": ["search of arrangements with the learned potential PET-MAD (40 atoms): 45 s on 16 vCPUs (AMD EPYC).", "r²SCAN relaxation of the cell, 2 runs (40 atoms): 2,141 to 3,768 s each on 16 vCPUs (AMD EPYC, Intel Xeon).", "r²SCAN bands in the DFT code (40 atoms): 157 s on 16 vCPUs (AMD EPYC)."]}